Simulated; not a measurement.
{"formula": "Ba2PtTiO6", "space_group": "Fm-3m", "property": "Bader charges", "method": {"name": "r²SCAN, with Bader's analysis of the density", "program": "our DFT code", "known_error": "In our tests on over 100 crystals, our DFT code's and VASP's mean charges of an element differed by 0.01 e in the median, and by about 0.3 e at most, in perchlorates, where our DFT code's match a calculation with all the electrons."}, "notes": ["A Bader charge is not an oxidation state: in a salt it's usually smaller, and in an alloy it also counts how the atoms share the space.", "Our own script averages the atoms' charges, and gives any maximum of the density on a bond between two like atoms of a non-metal or metalloid to those atoms.", "The values leave out spin–orbit coupling.", "The remaining notes are on the crystal's structure and ground state.", "In our tests on compounds of Rh, Ir, Pd, Pt or Au with oxygen or a halogen, the gap in r²SCAN was typically 30 to 50% narrower than HSE06's, which may itself be too wide."], "structure": {"cell": {"a": 8.018}, "sites": [["Ba", "8c", 0.25, 0.25, 0.25], ["Pt", "4a", 0, 0, 0], ["Ti", "4b", 0.5, 0.5, 0.5], ["O", "24e", 0.2536, 0, 0]], "relaxed_in": "r²SCAN", "starting_structure": "a calculated one from the Alexandria database"}, "values": {"mean_charges_e": {"Ba": 1.59, "Pt": 1.63, "Ti": 2.29, "O": -1.18}, "mean_basin_volumes_Å3": {"Ba": 20.3, "Pt": 12.0, "Ti": 7.0, "O": 11.5}}, "ground_state": {"method": "r²SCAN", "program": "our DFT code", "energy_above_hull_meV_per_atom": 19, "magnetic_order": "none"}, "run_times": {"this_property": ["Our DFT code, r²SCAN single point with Bader charges (10 atoms, 7×7×7 k-mesh): 8 s on 4 vCPUs (AMD EPYC)."]}}